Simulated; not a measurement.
{"material": "amorphous SiO₂/largely crystalline HfO₂ with an oxide layer of Li, at 10.9×10¹⁴ cations/cm²", "family": "thinner and thicker dipole layers between amorphous silica and largely crystalline hafnia", "design": {"dopant": "Li", "codopant": null, "share": 50, "cations": 12}, "added_cations_1e14_per_cm2": {"Li": 10.88}, "method": "Learned potentials made this structure. NEP89 quenched the two films, and PET-MAD relaxed them, and then, with every mass set to 25 u, melted the middle of the stack at 5000 K, held it at 3200 K for 4.5 ps, cooled it to 1400 K in 9 ps and then to 100 K, and relaxed it. r²SCAN at 500 eV (PAW, Γ point, dipole correction) then relaxed it for up to 12 steps, towards 0.12 eV/Å. Atoms tagged 0 stayed where the potentials put them, and those tagged 2 moved as one body. The undoped stacks' and crystalline oxides' values were calculated beforehand in the DFT code, with the same PAW files. A threshold shift is the vacuum step of a blank, which is the same stack with a layer of HfO₂, less this stack's. The blank's layer has as many cations as this one. What HSE06 adds to the blank is taken from a blank with eight. No cell was tested for whether bonds still join the silica to the hafnia.", "check_against_measurements": "At this dose the method failed its check. With La, Al and Y, mean shifts from the blank were 0.37 V off, where predicting no shift gives 0.29, though the three came out in the measured order. From the stack with no layer, which wasn't the check's zero, they were 0.20 V off. The measured values were interpolated or scaled from other doses, and the other elements and quantities are unchecked at this one. No measured shift was compared for Li.", "limits": "There is no silicon channel, gate metal or fixed charge, and the layer was put at the interface by hand. The potentials have no explicit long-range electrostatics. PET-MAD's energies favour large dipoles more than r²SCAN's do, so it probably exaggerates differences between layers. The slab's free faces can set its gap. The melt's height is fixed by an assumed volume for each oxide, which the added thickness mostly repeats.", "note": "This is one small glass. Its step scatters from glass to glass by 0.6 to 1.2 V, depending on the layer, so only the mean of many is a prediction. A state's shares are as the DFT code divides it among the atoms, and another division would give other shares.", "zero_of_the_shifts": "The blank only adds HfO₂ to HfO₂, which should shift nothing, yet its vacuum step lies 0.41 ± 0.05 V from that of the stack with no layer, for an unknown cause. So the zero of these shifts is unsure by about that much, and those from the blank were mostly more negative than the measured ones.", "threshold_shift_of_all_cells_V": {"mean": -1.073, "standard_error": 0.085, "cells": 125, "mean_from_the_stack_with_no_layer": -0.671}, "r2SCAN": {"vacuum_step_hafnia_less_silica_eV": 0.174, "slab_gap_eV": 3.773, "highest_filled_state_shares": {"O": 0.96, "Si": 0.0, "Hf": 0.04, "Li": 0.0}, "lowest_empty_state_shares": {"O": 0.67, "Si": 0.3, "Hf": 0.0, "Li": 0.03}, "threshold_shift_V": -2.166, "largest_force_left_eV_per_angstrom": 0.072, "dopants": {"Li": {"effective_coordination_number": 3.47, "oxygen_bond_angstrom": 2.005, "share_of_its_oxygens_on_Si": 0.71, "share_of_its_oxygens_on_Hf": 0.69}}, "Si_O_Si_bridges": 38, "oxygens_on_one_Si": 20, "O_O_bonds": 0}, "structure_from_the_learned_potentials": {"cell_angstrom": [10.5, 10.5, 29.0], "elements": "O O Si O Si Si Si O O O O Si O O O O O O O Si O Si O Si O Si Si O O Si O Si O O O O O Si O O Si O Si Si O O Si O O O O Si Si O O O Si O Si O O O O O O O O Si O Si Si O Hf O O Hf O Hf O O Hf O Hf O O O O O Hf Hf O O Hf O O O O Hf O O Hf O O O O O O O Hf Hf O O O O Hf O Hf O Hf Hf O O Hf Hf Hf O O Hf O O Hf O Hf O O O O Hf O Hf O O O O Li O Li O O Li Li Li Li O Li O Li Li O Li Li Li", "tags": "011100011011011010010101011011011011110001000101111110110001100010011101221111111222212112211211212112111122122121222221122211212222211122112121111111111111111111", "positions_angstrom": [[1.367, 3.552, 9.474], [2.447, 6.147, 15.41], [6.714, 5.163, 9.979], [2.858, 3.966, 13.887], [2.68, 0.043, 7.679], [1.785, 3.06, 7.978], [7.221, 2.867, 6.363], [6.291, 8.058, 12.84], [8.96, 10.139, 11.403], [1.906, 1.447, 7.911], [6.341, 0.173, 11.79], [5.223, 7.148, 11.972], [5.672, 4.278, 9.066], [7.675, 1.5, 15.073], [4.511, 4.642, 15.889], [3.459, 10.0, 9.025], [6.082, 3.069, 17.607], [0.466, 3.497, 7.053], [2.461, 7.602, 9.005], [1.202, 7.125, 14.989], [6.526, 1.433, 5.962], [6.82, 6.553, 17.086], [8.234, 2.994, 7.715], [7.564, 0.171, 10.73], [9.153, 5.465, 6.985], [2.977, 4.606, 15.427], [7.465, 2.553, 13.89], [6.089, 9.77, 7.196], [7.695, 1.702, 10.246], [5.295, 0.982, 12.77], [8.081, 5.749, 9.304], [10.396, 9.318, 11.289], [0.472, 5.454, 11.289], [5.876, 3.805, 6.576], [8.521, 2.372, 12.657], [9.818, 7.82, 11.691], [6.055, 6.398, 10.762], [0.572, 3.921, 10.794], [10.291, 7.312, 8.298], [7.688, 7.738, 7.774], [4.943, 3.433, 7.887], [1.571, 1.673, 14.088], [8.811, 6.591, 8.106], [9.366, 3.856, 6.833], [3.839, 0.305, 6.532], [4.011, 8.102, 11.185], [5.399, 0.698, 6.928], [1.336, 3.027, 11.912], [9.11, 5.935, 13.3], [7.595, 4.043, 14.465], [4.7, 5.97, 12.913], [10.351, 6.454, 12.429], [8.248, 2.9, 11.148], [5.242, 8.067, 8.986], [7.218, 4.17, 11.194], [3.556, 2.306, 18.483], [3.756, 8.474, 9.557], [8.5, 3.417, 5.444], [6.584, 8.789, 8.363], [3.821, 1.266, 12.307], [1.122, 6.913, 13.344], [1.533, 9.385, 7.383], [3.312, 3.668, 7.676], [7.314, 9.8, 9.412], [8.075, 9.406, 14.864], [0.505, 9.265, 9.776], [5.182, 1.82, 8.118], [8.508, 0.247, 15.737], [9.604, 3.39, 10.492], [1.456, 3.161, 13.516], [1.046, 8.33, 8.562], [1.003, 9.849, 12.303], [8.319, 9.36, 22.022], [4.821, 0.296, 23.549], [2.84, 8.38, 17.743], [3.246, 9.347, 16.192], [1.327, 7.586, 19.862], [5.989, 8.92, 14.798], [8.411, 9.387, 19.852], [4.921, 8.759, 19.7], [9.909, 3.722, 18.853], [10.066, 5.228, 21.741], [1.315, 4.109, 22.026], [3.069, 10.472, 21.738], [3.067, 5.22, 21.731], [10.082, 0.623, 15.578], [10.069, 10.478, 21.73], [0.662, 1.739, 18.167], [4.364, 4.229, 18.113], [6.569, 6.696, 23.122], [1.317, 0.294, 23.55], [5.767, 5.899, 18.101], [0.985, 2.007, 16.218], [1.314, 2.737, 23.5], [8.751, 1.891, 19.114], [7.608, 7.757, 17.843], [4.814, 2.738, 23.504], [9.336, 4.902, 15.379], [3.067, 2.694, 21.544], [9.929, 3.531, 16.765], [6.812, 2.571, 19.39], [8.316, 5.548, 23.556], [2.628, 0.717, 16.193], [1.197, 3.64, 19.878], [7.875, 5.424, 16.614], [5.209, 3.977, 19.932], [10.068, 7.951, 21.543], [6.568, 7.949, 21.54], [6.489, 9.426, 18.609], [10.069, 6.698, 23.128], [4.818, 5.547, 23.545], [6.196, 7.099, 15.676], [10.069, 2.702, 21.542], [8.145, 4.182, 19.883], [3.069, 6.693, 23.119], [3.068, 7.946, 21.535], [10.07, 1.445, 23.124], [6.57, 10.477, 21.732], [6.569, 1.443, 23.128], [2.144, 1.864, 19.702], [1.19, 0.074, 19.927], [8.319, 0.295, 23.55], [1.318, 9.36, 22.022], [3.068, 1.443, 23.128], [9.987, 7.506, 19.397], [3.195, 5.636, 18.787], [8.318, 7.99, 23.496], [3.223, 7.47, 19.402], [4.817, 7.988, 23.493], [8.32, 2.736, 23.498], [4.818, 4.105, 22.025], [6.569, 5.224, 21.734], [8.318, 4.112, 22.028], [5.25, 0.246, 14.206], [8.197, 10.473, 17.294], [10.276, 8.892, 18.02], [1.32, 7.988, 23.494], [4.82, 9.359, 22.022], [6.045, 0.768, 19.083], [9.835, 0.132, 18.936], [1.32, 5.547, 23.552], [1.504, 8.694, 15.166], [6.563, 2.698, 21.547], [4.041, 8.406, 14.565], [7.329, 5.353, 13.025], [0.256, 3.895, 14.254], [4.565, 6.501, 14.796], [5.36, 9.588, 16.761], [5.982, 2.466, 13.173], [9.207, 8.209, 16.617], [2.583, 8.501, 12.991], [4.986, 1.352, 17.572], [2.068, 0.949, 11.989], [2.196, 3.641, 16.423], [4.534, 4.095, 12.919], [9.951, 5.713, 18.665], [8.205, 8.349, 12.917], [0.695, 10.302, 14.197], [10.328, 6.661, 15.691], [6.474, 4.091, 16.105], [3.391, 1.217, 14.392], [6.575, 5.483, 19.806]]}, "structure_after_r2SCAN": {"cell_angstrom": [10.5, 10.5, 29.0], "elements": "O O Si O Si Si Si O O O O Si O O O O O O O Si O Si O Si O Si Si O O Si O Si O O O O O Si O O Si O Si Si O O Si O O O O Si Si O O O Si O Si O O O O O O O O Si O Si Si O Hf O O Hf O Hf O O Hf O Hf O O O O O Hf Hf O O Hf O O O O Hf O O Hf O O O O O O O Hf Hf O O O O Hf O Hf O Hf Hf O O Hf Hf Hf O O Hf O O Hf O Hf O O O O Hf O Hf O O O O Li O Li O O Li Li Li Li O Li O Li Li O Li Li Li", "tags": "011100011011011010010101011011011011110001000101111110110001100010011101221111111222212112211211212112111122122121222221122211212222211122112121111111111111111111", "positions_angstrom": [[1.367, 3.552, 9.474], [2.23, 5.98, 15.365], [6.713, 5.16, 9.98], [2.689, 3.853, 13.82], [2.68, 0.043, 7.679], [1.785, 3.06, 7.978], [7.221, 2.867, 6.363], [6.173, 7.939, 12.855], [8.939, 10.141, 11.38], [1.906, 1.447, 7.911], [6.288, 0.029, 11.8], [5.139, 7.066, 11.942], [5.672, 4.278, 9.066], [7.539, 1.369, 14.987], [4.326, 4.488, 15.817], [3.459, 10.0, 9.025], [5.809, 2.775, 17.512], [0.466, 3.497, 7.053], [2.461, 7.602, 9.005], [0.98, 6.947, 14.941], [6.526, 1.433, 5.962], [6.589, 6.288, 17.049], [8.234, 2.994, 7.715], [7.511, 0.137, 10.753], [9.153, 5.465, 6.985], [2.792, 4.453, 15.371], [7.334, 2.432, 13.814], [6.089, 9.77, 7.196], [7.528, 1.668, 10.25], [5.185, 0.818, 12.746], [8.081, 5.749, 9.304], [10.326, 9.243, 11.269], [0.278, 5.358, 11.221], [5.876, 3.805, 6.576], [8.434, 2.292, 12.613], [9.7, 7.751, 11.596], [6.024, 6.385, 10.73], [0.468, 3.83, 10.751], [10.291, 7.312, 8.298], [7.688, 7.738, 7.774], [4.943, 3.433, 7.887], [1.416, 1.558, 14.025], [8.811, 6.591, 8.106], [9.366, 3.856, 6.833], [3.839, 0.305, 6.532], [3.97, 8.057, 11.163], [5.399, 0.698, 6.928], [1.193, 2.917, 11.868], [8.893, 5.881, 13.219], [7.422, 3.922, 14.389], [4.609, 5.838, 12.813], [10.15, 6.359, 12.36], [8.175, 2.844, 11.113], [5.242, 8.067, 8.986], [7.206, 4.153, 11.176], [3.279, 2.019, 18.363], [3.756, 8.474, 9.557], [8.5, 3.417, 5.444], [6.584, 8.789, 8.363], [3.717, 1.077, 12.247], [0.924, 6.758, 13.295], [1.533, 9.385, 7.383], [3.312, 3.668, 7.676], [7.314, 9.8, 9.412], [7.902, 9.262, 14.75], [0.505, 9.265, 9.776], [5.182, 1.82, 8.118], [8.346, 0.09, 15.642], [9.537, 3.226, 10.387], [1.282, 3.053, 13.476], [1.046, 8.33, 8.562], [0.93, 9.696, 12.319], [8.04, 8.912, 21.955], [4.542, -0.152, 23.483], [2.641, 8.05, 17.635], [3.039, 9.106, 16.145], [1.056, 7.497, 19.785], [5.818, 8.752, 14.811], [8.146, 9.062, 19.778], [4.638, 8.437, 19.658], [9.648, 3.462, 18.788], [9.787, 4.78, 21.674], [1.035, 3.661, 21.959], [2.79, 10.024, 21.671], [2.788, 4.771, 21.665], [9.918, 0.456, 15.467], [9.79, 10.029, 21.663], [0.398, 1.462, 18.068], [4.095, 3.939, 18.03], [6.289, 6.247, 23.056], [1.037, -0.154, 23.484], [5.516, 5.637, 18.052], [0.821, 1.796, 16.175], [1.035, 2.288, 23.434], [8.49, 1.632, 18.991], [7.373, 7.5, 17.799], [4.534, 2.29, 23.438], [9.142, 4.728, 15.359], [2.787, 2.246, 21.477], [9.754, 3.331, 16.682], [6.543, 2.278, 19.3], [8.036, 5.1, 23.49], [2.435, 0.484, 16.112], [0.917, 3.308, 19.816], [7.652, 5.155, 16.604], [4.926, 3.63, 19.845], [9.788, 7.503, 21.477], [6.288, 7.501, 21.473], [6.223, 9.116, 18.62], [9.789, 6.25, 23.062], [4.539, 5.098, 23.479], [6.024, 6.889, 15.628], [9.79, 2.253, 21.476], [7.871, 3.877, 19.808], [2.789, 6.245, 23.052], [2.789, 7.497, 21.468], [9.79, 0.996, 23.057], [6.29, 10.028, 21.666], [6.29, 0.994, 23.061], [1.893, 1.556, 19.613], [0.904, -0.169, 19.848], [8.04, -0.154, 23.483], [1.038, 8.911, 21.955], [2.789, 0.994, 23.062], [9.709, 7.265, 19.307], [2.9, 5.334, 18.706], [8.038, 7.542, 23.429], [2.931, 7.163, 19.327], [4.538, 7.539, 23.427], [8.041, 2.288, 23.431], [4.538, 3.656, 21.958], [6.29, 4.776, 21.667], [8.039, 3.663, 21.961], [5.121, 0.094, 14.189], [8.008, 10.245, 17.172], [10.007, 8.655, 17.932], [1.041, 7.54, 23.428], [4.54, 8.91, 21.955], [5.804, 0.464, 19.008], [9.576, -0.12, 18.867], [1.041, 5.099, 23.485], [1.31, 8.51, 15.104], [6.284, 2.249, 21.48], [3.877, 8.233, 14.497], [7.111, 5.324, 13.053], [0.078, 3.817, 14.174], [4.41, 6.322, 14.723], [5.13, 9.345, 16.735], [5.86, 2.318, 13.092], [8.908, 8.062, 16.546], [2.423, 8.349, 13.008], [4.745, 1.049, 17.48], [1.937, 0.827, 12.026], [2.033, 3.448, 16.351], [4.378, 3.974, 12.856], [9.721, 5.455, 18.631], [8.062, 8.3, 12.964], [0.562, 10.129, 14.17], [10.1, 6.501, 15.642], [6.248, 3.833, 16.045], [3.242, 1.036, 14.37], [6.3, 5.178, 19.784]]}, "run_times": ["melt and quench of 2 cells with the learned potential PET-MAD, 64 runs (162 atoms): 2,382 to 5,534 s each on 4 vCPUs (AMD EPYC, Intel Xeon).", "r²SCAN relaxation, 125 runs (162 atoms): 84 to 815 s each on 16 vCPUs (AMD EPYC, Intel Xeon).", "HSE06 single point, 4 runs (162 atoms): 413 to 590 s each on 16 vCPUs (AMD EPYC)."]}